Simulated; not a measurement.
{"formula": "CrN", "space_group": "I4_1md", "property": "relaxed structure and formation energy", "method": {"name": "r²SCAN", "program": "dft", "known_error": "On magnetic metals in our tests, it missed measured formation enthalpies by 0.08 eV per atom and volumes by 2% on average. Its competing phases and elements may have used any of our builds. Put on one zero, their energies agreed within 0.13 meV per atom in nine of ten, but about one magnetic run in fifty ended in another state."}, "notes": ["A learned potential took the relaxation's first steps, and DFT finished it. No distortion of lower symmetry was looked for, except any that an order of spins or orbitals brings, so the crystal may be unstable against one.", "The hull is built from a list of measured and predicted phases of these elements, in the same method. Most of those were relaxed by a learned potential and then loosely by DFT, which in a few left the potential's cell as it was.", "In our tests the cohesive energies of 22 transition metals missed by 0.4 eV per atom on average, and a compound carries its elements' errors in proportion.", "The formation energy is relative to antiferromagnetic bcc Cr and N₂ molecules.", "r²SCAN can give a metal moments that are too large, or that the real one lacks, and can choose the wrong order."], "caution": "Some of these results are doubtful; see the notes after them.", "values": {"formation_energy_eV_per_atom": -0.503, "energy_above_hull_meV_per_atom": 360, "cohesive_energy_eV_per_atom": 4.64, "band_gap_eV": 0.0, "states_at_fermi_level_per_eV_per_atom": 0.23, "unenhanced_sommerfeld_coefficient_mJ_per_K2_per_mol_of_atoms": 0.54, "density_g_per_cm3": 6.64, "volume_Å3_per_atom": 8.25, "magnetic_order": "antiferromagnetic", "kind_of_order_is_decided_in_this_method": true, "net_moment_μB_per_formula_unit": 0.0, "dimensions_of_bonding": 3, "is_polar": true, "nearest_neighbours_Å": {"Cr–N": 2.04}, "neighbours": {"Cr": "6 N at 2.04 Å and 8 Cr (4 at 2.67 and 4 at 2.68 Å) [CrN₆ trigonal prism]", "N": "6 Cr at 2.04 Å"}, "lowest_mixture_of_other_formulas": [{"formula": "Cr3N4", "space_group": "Fd-3m", "share_of_atoms": 0.583, "formation_energy_eV_per_atom": -0.506, "structure_is_from": "the Materials Project"}, {"formula": "Cr3N2", "space_group": "I4/mmm", "share_of_atoms": 0.417, "formation_energy_eV_per_atom": -0.607, "structure_is_from": "the Materials Project"}], "energy_above_that_mixture_meV_per_atom": 45}, "measured": ["Measured on CrN (NaCl type, Fm-3m): cohesive energy 5.14 eV per atom.", "Measured on CrN (rock-salt, Fm-3m): cohesive energy 5.15 eV per atom.", "Measured on CrN (NaCl type, Fm-3m): density 6.1 g/cm³ (X-ray density, X-ray powder diffraction).", "Measured on CrN (fcc, Fm-3m): density 6.14 g/cm³.", "Measured on CrN (rock salt (B1), Fm-3m): formation enthalpy -28.2 kcal/mol (298 K).", "Measured on CrN (Fm-3m): formation enthalpy -29 kcal/mol (298 K).", "Measured on CrN (Fm-3m): formation enthalpy -117 kJ/mol (298 K, Kubaschewski thermochemical tables).", "Measured on CrN (Fm-3m): volume 8.92 Å³/atom (diffraction)."], "structure": {"cell": {"a": 2.665, "c": 9.294}, "sites": [["Cr", "4a", 0, 0, 0], ["N", "4a", 0, 0, 0.4164]], "relaxed_in": "r²SCAN", "before_relaxation": {"source": "a calculated one from the Alexandria database", "space_group": "I4_1md", "cell": {"a": 2.632, "c": 9.347}, "sites": [["Cr", "4a", 0, 0, 0], ["N", "4a", 0, 0, 0.4197]]}}, "notes_on_the_results": {"notes": ["The states at the Fermi level are averaged over about 0.1 eV. Its bands overlap so little that this average may be what gives it most of them, so they and the Sommerfeld coefficient are only rough.", "Through its 6 N, Cr shares faces with 2 Cr, edges with 6 Cr, and corners with 12 Cr (Cr–N–Cr 135 to 136°).", "The crystal lies 360 meV per atom above another structure of this formula, a measured one (COD 9016422) in space group Fm-3m. That structure has a formation energy of −0.862 eV per atom and 8.9 Å³ per atom, and is listed with 2 atoms in its primitive cell. On its own mesh of k-points, that structure's gap is 0.3 eV in r²SCAN (a full calculation may find another magnetic order, and a gap that differs by about 1 eV).", "In its magnetic order, a distortion strains the crystal by up to 1.1% and shifts atoms by up to 0.04 Å, which is averaged out in the structure that is given. Before that averaging, half of Cr has 6 N (2 at 2.02, 2 at 2.03 and 2 at 2.05 Å) and half has 6 N at 2.01 to 2.10 Å.", "It has no gap, as the valence and conduction bands overlap, by at least 0.20 eV."]}, "run_times": {"relaxation_and_ground_state": ["The learned potential PET-OMat, first guess at the structure, which DFT may not use (4 atoms): 10 s on 4 vCPUs (Intel Xeon).", "r²SCAN single point, 16 runs: from 6 s (4 atoms, 288 k-points, spin-polarised) to 20 s (8 atoms, 864 k-points, spin-polarised, light settings) on 4 vCPUs (AMD EPYC), summing to 2.9 min.", "r²SCAN single point, 10 runs (spin-polarised): from 7 s (8 atoms, 864 k-points, light settings) to 27 s (16 atoms, 576 k-points, light settings) on 16 vCPUs (AMD EPYC), summing to 2.0 min.", "r²SCAN relaxation, 3 runs (4 atoms, spin-polarised): from 17 s (1,200 k-points, 6 steps) to 25 s (1,125 k-points, 11 steps) on 4 vCPUs (AMD EPYC), summing to 65 s.", "r²SCAN relaxation, 8 runs (spin-polarised): from 13 s (8 atoms, 512 k-points, 10 steps) to 28 s (16 atoms, 288 k-points, 7 steps) on 16 vCPUs (AMD EPYC), summing to 2.4 min.", "r²SCAN single point, 4 runs (spin-polarised, light settings): from 14 s (8 atoms, 972 k-points) to 2.4 min (16 atoms, 486 k-points) on 16 vCPUs (AMD EPYC), summing to 4.8 min.", "r²SCAN single point with band energies, 6 runs (8 atoms, 1,344 k-points, spin-polarised): from 8 s (bands at 46 k-points) to 33 s (bands at 1,012 k-points) on 16 vCPUs (AMD EPYC), summing to 2.3 min.", "Together these used 3.3 vCPU-hours."]}}